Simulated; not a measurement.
{"formula": "Tl2CdSnSe4", "space_group": "I-42m", "property": "relaxed structure and ground state", "method": {"name": "BEEF-vdW", "program": "VASP 6.6.1", "in_general": "The crystal is relaxed with density functional theory in VASP, a plane-wave PAW code, using BEEF-vdW, a nonlocal van der Waals functional that was trained on molecules, solids and surfaces, with spin. DFT starts from a learned potential's guess (PET-MAD or PET-OMat) where that lies near the starting structure, and from the starting structure too where the guess goes far. A few collinear magnetic orders are tried wherever a moment survives, and the relaxation keeps the starting symmetry unless such an order lowers it. All this is at 0 K, for perfectly ordered crystals, without zero-point energy, spin–orbit coupling or a Hubbard U. VASP gives the energies, forces and stresses, and our own optimiser moves the atoms and the cell, with the stress corrected for the finite cutoff.", "caveats": ["Spin–orbit coupling, which is left out, may narrow or close this gap. In our tests on 202 insulators with thallium, pooled over methods from PBE and r²SCAN to hybrids and G₀W₀, it took 0.15 eV off the gap in the median, and up to 1.0."]}, "values": {"volume_Å3_per_atom": 30.76, "density_g_per_cm3": 6.45, "formation_energy_eV_per_atom": -0.491, "band_gap_eV": 0.93, "least_direct_gap_eV": 0.93, "magnetic_order": "none"}, "structure": {"cell": {"a": 8.343, "c": 7.071}, "sites": [["Tl", "4c", 0, 0.5, 0], ["Cd", "2a", 0, 0, 0], ["Sn", "2b", 0, 0, 0.5], ["Se", "8i", 0.1699, 0.1699, 0.2669]], "relaxed_in": "BEEF-vdW", "starting_structure": "a calculated one, made by putting other elements into a structure from the Materials Project or the Crystallography Open Database and relaxing it with the learned potential PET-OMat", "before_relaxation": {"space_group": "I-42m", "cell": {"a": 8.253, "c": 7.038}, "sites": [["Tl", "4c", 0, 0.5, 0], ["Cd", "2a", 0, 0, 0], ["Sn", "2b", 0, 0, 0.5], ["Se", "8i", 0.1704, 0.1704, 0.2661]]}}, "notes_on_the_results": {"notes": ["Relaxed Tl₂CdSnSe₄: space group I-42m, 8 atoms in the primitive cell, 30.76 Å³ per atom, 6.45 g/cm³", "Neighbours: Tl has 8 Se (4 at 3.51 and 4 at 3.63 Å) and 2 Tl at 3.54 Å. Cd has 4 Se at 2.75 Å [CdSe₄ tetrahedron, angles 93 to 118°]. Sn has 4 Se at 2.60 Å [SnSe₄ tetrahedron, angles 101 to 114°]. Se has 1 Sn at 2.60 Å, 1 Cd at 2.75 Å (Sn–Se–Cd 83°) and 4 Tl (2 at 3.51 and 2 at 3.63 Å). The shortest Cd–Sn distance is 3.54 Å.", "Formation energy: −0.491 eV per atom, from hcp Tl (space group P6_3/mmc), hcp Cd (space group P6_3/mmc), grey Sn (space group Fd-3m) and trigonal Se (space group P3_121).", "Magnetism: no moments survive from a start with parallel spins.", "Band gap (BEEF-vdW): 0.93 eV, direct, at the zone-boundary point k = (1, 0, 0). Spin–orbit coupling, which is left out, may narrow or close this gap. In our tests on 202 insulators with thallium, pooled over methods from PBE and r²SCAN to hybrids and G₀W₀, it took 0.15 eV off the gap in the median, and up to 1.0. Here k is in the reciprocal axes of the conventional cell."]}, "run_times": {"this_calculation": ["The learned potential PET-MAD, first guess at the structure, which DFT may not use (8 atoms): 13 s on 4 vCPUs (AMD EPYC).", "VASP, BEEF-vdW single point (8 atoms, 3×3×3 k-mesh, spin-polarised, light settings): 92 s on 16 vCPUs (AMD EPYC).", "The learned potential PET-OMat, finite-difference Hessian to precondition DFT's relaxation, 2 runs (8 atoms): 7 to 8 s each on 4 vCPUs (Intel Xeon).", "VASP, BEEF-vdW relaxation, 2 runs (8 atoms, 3 steps): 84 s (3×3×3 k-mesh) and 2.3 min (5×5×5 k-mesh) on 16 vCPUs.", "VASP, BEEF-vdW single point with band energies (8 atoms, 45 k-points, bands at 39 k-points): 85 s on 16 vCPUs (AMD EPYC).", "Together these used 1.8 vCPU-hours."]}}